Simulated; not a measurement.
{"title": "H(g) + CH₃* → CH₄(g), at a surface C atom on otherwise H-covered diamond(111)", "sort": "abstraction by a radical", "process": "epitaxy on diamond from the vapour, or its doping, pretreatment or contamination", "equation": "H(g) + CH₃* → CH₄(g)", "surface": "H-covered diamond(111): unreconstructed. Each dangling bond bears H, except at the reacting site. The site is two neighbouring top atoms (C and C), of which the first bears CH₃ and the second H. The step takes place at the first of those two atoms. In the equation, * marks a group on the surface.", "molecules": ["atomic hydrogen"], "series": [{"series": "abstraction by a radical, as the reaction changes (crystal: diamond; face: (111); cover of the other sites: H; other atom's group: H; at a surface C atom)", "what_changes": "the reaction", "here": "H(g) + CH₃* → CH₄(g)"}, {"series": "abstraction by a radical, as the face changes (reaction: H(g) + CH₃* → CH₄(g); crystal: diamond; cover of the other sites: H; other atom's group: H; at a surface C atom)", "what_changes": "the face", "here": "(111)"}], "method": {"slab": "The slab has 6 atomic layers, and was built at the bulk's r²SCAN+rVV10 lattice constants. Its lowest two layers are held, as is the underside's ending of H. The top's reconstruction and cover were chosen, and weren't tested against others. For this record DFT relaxed all but the 48 held atoms of the slab's 131 (C₉₇H₃₄), in a periodic cell of 10.06 by 10.06 Å at 120° (0.88 nm²) that is 22.5 Å high.", "dft": "Plane-wave PAW DFT in our DFT code, with a cutoff of 510 eV (around which the plane waves fade out), a 2×2 mesh of k-points shifted from Γ by 0.5 and 0.5 of a step, Gaussian smearing of 0.02 eV and a dipole correction. Each gas is one molecule in a box, at the same cutoff. Structures were converged on r²SCAN+rVV10's own forces, to 0.03 eV/Å unless a doubt says otherwise, by our optimiser, in which a learned potential only chooses the next point. Each energy is then a single point with a search for lower electronic states, magnetic ones included. The values in HSE06-D3(BJ), rev-vdW-DF2, RPBE and ωB97M-V are such single points on r²SCAN+rVV10's structures, and not those methods' own minima or saddles. RPBE has no dispersion term, so can put a state that dispersion binds, as it does a large adsorbed molecule, far too high.", "search": "Paths were searched with the potential PET-MAD (PET-MAD-S 1.6, learned from r²SCAN without spin), with D3(BJ) added. From 1 choice of reacting atoms it relaxed 95 poses with the bonds half made, tried to climb from 1 of them to saddles, and drove the bonds from 10 other starts, and found 6 paths, repeats included. One of the lowest paths was then tried in DFT. Each saddle has a negative curvature in DFT, and was followed down on both sides. A lower path, or another reaction altogether, may exist. Any barrier between the gas and the path's start wasn't searched for in DFT.", "clusters": "A value “on a cluster” is the slab's in ωB97M-V, plus the named method's less ωB97M-V's on C5H13, which is cut from each structure around the reacting atoms, with H on its 9 cut bonds. A gas is its own cluster. Those runs are our DFT code's, all-electron and scalar-relativistic, with the functionals in x2c-TZVPPall with added diffuse functions, and with no counterpoise correction. CCSD(T) is on restricted Hartree–Fock orbitals, with a frozen core and frozen natural orbitals, in x2c-TZVPPall, and MP2 adds the step to x2c-QZVPPall with diffuse functions, without extrapolating. Whatever the cluster leaves out, such as most of a molecule's binding by dispersion, stays the hybrid's. As a test of the cut, the change from r²SCAN+rVV10 to ωB97M-V in the barrier differs by 0.02 eV between cluster and slab, or 3% of that value.", "zero_point_terms": "They are harmonic, from the vibrations of 9 atoms at and around the reacting bonds, with all the others held. Each is for r²SCAN+rVV10's own states, and needn't suit a method whose value is between others.", "warnings": "The optimiser's points go through the program's interface for dynamics, which can warn of a trajectory's energy whenever the search jumps to an unrelated structure. A real change of electronic state at a given structure shows against its single point, and is then listed as a doubt."}, "known_errors": ["This sort of step missed our check against measurements. Against 3 measured activation energies for an H atom to take hydrogen from silicon or diamond, with zero-point terms added and the lowest of our mechanisms for each, r²SCAN+rVV10 was off by 0.15 eV on average (131% of their mean size), and too low in each. Most of that error is diamond's, as silicon has almost no barrier.", "In 94 random steps of this kind, a second search with two to four times the tries found a path more than 0.1 eV lower, or one with no barrier, in 6, where barriers averaged 1.0 eV. Six slower ones hadn't ended, and neither search can find a mechanism that wasn't among its routes.", "On our structures, mostly of non-metals, VASP's single points repeated 133 of r²SCAN+rVV10's barriers to 0.008 eV on average (1% of their mean size), and 159 reaction energies to 0.012 eV (1%). A finer k-mesh moved such values by under 0.01 eV on average (under 1%), and by 0.17 eV at most.", "Energies are electronic ones, extrapolated to no smearing, with no zero-point, thermal or entropy terms and no spin–orbit coupling. They hold for this slab and coverage, and the slab's size wasn't varied for this case."], "reacting_bonds": {"site_and_mechanism": "the radical bonds to the C atom", "bonds_to_form": ["H132–C128"], "bonds_to_break": ["C6–C128"]}, "outcome": "One saddle was found on the path.", "values": [{"quantity": "barrier", "definition": "The energy of the saddle less that of the path's start.", "eV": {"r²SCAN+rVV10": 0.98, "CCSD(T) on a cluster": 1.35, "HSE06-D3(BJ)": 1.2, "rev-vdW-DF2": 0.91, "RPBE": 0.97, "ωB97M-V": 1.36}, "agreement": "The slab's 4 methods with dispersion span 0.45 eV, or 46% of r²SCAN+rVV10's value.", "zero_point_term_to_add_eV": {"r²SCAN+rVV10": 0.03}}, {"quantity": "saddle's energy from the gas", "definition": "The energy of the saddle less that of the reactants apart. It's negative where the saddle lies below the gas's level.", "eV": {"r²SCAN+rVV10": 0.95, "CCSD(T) on a cluster": 1.33, "HSE06-D3(BJ)": 1.19, "rev-vdW-DF2": 0.87, "RPBE": 0.99, "ωB97M-V": 1.38}, "agreement": "The slab's 4 methods with dispersion agree on the sign, and span 0.51 eV, or 54% of r²SCAN+rVV10's value. RPBE, without dispersion, has the same sign as r²SCAN+rVV10.", "zero_point_term_to_add_eV": {"r²SCAN+rVV10": 0.04}}, {"quantity": "reverse barrier", "definition": "The energy of the saddle less that of the path's end.", "eV": {"r²SCAN+rVV10": 2.34, "CCSD(T) on a cluster": 2.42, "HSE06-D3(BJ)": 2.4, "rev-vdW-DF2": 2.21, "RPBE": 2.69, "ωB97M-V": 2.48}, "agreement": "The slab's 4 methods with dispersion span 0.27 eV, or 12% of r²SCAN+rVV10's value.", "zero_point_term_to_add_eV": {"r²SCAN+rVV10": -0.11}}, {"quantity": "adsorption energy", "definition": "The energy of the path's start less that of the reactants apart. It's negative where the gas binds, before it reacts. Only places near the reacting sites were searched.", "eV": {"r²SCAN+rVV10": -0.03, "CCSD(T) on a cluster": -0.02, "HSE06-D3(BJ)": -0.01, "rev-vdW-DF2": -0.03, "RPBE": 0.02, "ωB97M-V": 0.02}, "agreement": "The slab's 4 methods with dispersion lie on both sides of zero, and span 0.05 eV.", "zero_point_term_to_add_eV": {"r²SCAN+rVV10": 0.01}}, {"quantity": "reaction energy", "definition": "The energy of the products apart less that of the reactants apart. It's negative where the step releases energy. The surface after was relaxed from this path's end, and may not be in its lowest form.", "eV": {"r²SCAN+rVV10": -1.26, "CCSD(T) on a cluster": -0.94, "HSE06-D3(BJ)": -1.07, "rev-vdW-DF2": -1.21, "RPBE": -1.78, "ωB97M-V": -0.95}, "agreement": "The slab's 4 methods with dispersion agree on the sign, and span 0.31 eV, or 25% of r²SCAN+rVV10's value. RPBE, without dispersion, has the same sign as r²SCAN+rVV10.", "zero_point_term_to_add_eV": {"r²SCAN+rVV10": 0.13}}, {"quantity": "reaction energy before anything leaves", "definition": "The energy of the path's end less that of the reactants apart.", "eV": {"r²SCAN+rVV10": -1.39, "CCSD(T) on a cluster": -1.1, "HSE06-D3(BJ)": -1.22, "rev-vdW-DF2": -1.33, "RPBE": -1.7, "ωB97M-V": -1.1}, "agreement": "The slab's 4 methods with dispersion agree on the sign, and span 0.29 eV, or 21% of r²SCAN+rVV10's value. RPBE, without dispersion, has the same sign as r²SCAN+rVV10.", "zero_point_term_to_add_eV": {"r²SCAN+rVV10": 0.16}}, {"quantity": "desorption energy of what leaves", "definition": "The energy of the products apart less that of the path's end. It includes the surface's relaxation afterwards, and no barrier to it was searched for.", "eV": {"r²SCAN+rVV10": 0.13, "CCSD(T) on a cluster": 0.16, "HSE06-D3(BJ)": 0.14, "rev-vdW-DF2": 0.12, "RPBE": -0.08, "ωB97M-V": 0.16}, "agreement": "The slab's 4 methods with dispersion agree on the sign, and span 0.04 eV, or 31% of r²SCAN+rVV10's value. RPBE, without dispersion, has the opposite sign to r²SCAN+rVV10.", "zero_point_term_to_add_eV": {"r²SCAN+rVV10": -0.03}}], "rate_constants": {"about": "log₁₀ of rates in s⁻¹ over one saddle at one site, by harmonic transition-state theory. Each takes its method's energies, and r²SCAN+rVV10's quantum vibrations of the atoms that the zero-point terms cover, with those under 50 cm⁻¹ raised to that. The spread is that of the methods with dispersion. It isn't the whole error, since tunnelling, other paths, anharmonic motion and the other atoms' entropy are left out. None is given where a barrier is too low for the theory, or from a molecule that the method binds by under 3kT. They haven't been checked against measurements, and aren't rates of growth or etching.", "tables": [{"of": "From the gas over the saddle. It's for a free site and an ideal gas at 1 Torr, and holds while adsorbed molecules mostly desorb again. None is given where they would mostly fill the site.", "rates": [{"celsius": 700, "log10_per_second": {"r²SCAN+rVV10": 0.4, "CCSD(T) on a cluster": -1.6, "HSE06-D3(BJ)": -0.9, "rev-vdW-DF2": 0.7, "RPBE": 0.2, "ωB97M-V": -1.9}, "spread_in_decades": 2.6}, {"celsius": 900, "log10_per_second": {"r²SCAN+rVV10": 1.2, "CCSD(T) on a cluster": -0.4, "HSE06-D3(BJ)": 0.2, "rev-vdW-DF2": 1.6, "RPBE": 1.1, "ωB97M-V": -0.6}, "spread_in_decades": 2.2}, {"celsius": 1100, "log10_per_second": {"r²SCAN+rVV10": 1.9, "CCSD(T) on a cluster": 0.5, "HSE06-D3(BJ)": 1.0, "rev-vdW-DF2": 2.2, "RPBE": 1.7, "ωB97M-V": 0.3}, "spread_in_decades": 1.9}]}]}, "states": {"about": "All of these are r²SCAN+rVV10's, unless a key names another method. An atom's number is its place in the cell, and a bonded neighbour is any atom within about 1.3 times the sum of the covalent radii, which at a saddle can be a mere contact. Energies count from the surface before the step, with any arriving gas far away. An imaginary wavenumber is from DFT's curvature along a direction that the optimiser's model gave, so its size is a lower limit. Stiff vibrations are the harmonic ones above 1300 cm⁻¹, of the atoms around the reacting bonds alone. Atoms' moments are Hirshfeld's. A slab's gap and edges are those of the whole thin slab at its k-points, surface states and underside included, so they aren't the material's own. Those points omit Γ, so they can overstate even the slab's gap, and serve only to compare states. Where a molecule has no bound empty level, its LUMO is a state of its box. The dipole is the whole cell's, and is positive where its positive end is on top.", "in_order": [{"state": "the surface before the step", "is": "a minimum", "lengths_Å": {"C6–C128": 1.54}, "stiff_vibrations_per_cm": [1400, 1504, 1506, 3077, 3136, 3137], "bonded_neighbours_Å": {"C6": "C128 1.54, C23 1.55, C22 1.55, C18 1.55", "C128": "H130 1.09, H131 1.09, H129 1.09, C6 1.54"}, "bader_charges_e": {"C6": 0.03, "C128": 0.02}, "gap_eV": {"r²SCAN+rVV10": 3.35, "HSE06-D3(BJ)": 3.77}, "band_edges_from_the_vacuum_eV": {"r²SCAN+rVV10": {"highest_filled": -3.92, "lowest_empty": -0.56}, "HSE06-D3(BJ)": {"highest_filled": -4.36, "lowest_empty": -0.59}}, "dipole_e_Å": -0.03}, {"state": "the arriving gas", "is": "an atom of H", "bonded_neighbours_Å": {"H132": "none"}, "bader_charges_e": {"H132": 0.0}, "moments_muB": {"molecule": 1.0, "H132": 1.0}}, {"state": "the path's start", "is": "a minimum", "energy_eV": -0.03, "lengths_Å": {"H132–C128": 2.99, "C6–C128": 1.55}, "stiff_vibrations_per_cm": [1391, 1499, 1500, 3074, 3134, 3135], "bonded_neighbours_Å": {"C6": "C128 1.55, C23 1.55, C18 1.55, C22 1.55", "C128": "H130 1.09, H131 1.09, H129 1.09, C6 1.55", "H132": "none"}, "bader_charges_e": {"C6": 0.03, "C128": 0.02, "H132": 0.0}, "moments_muB": {"cell": 1.0, "H132": 0.95}, "gap_eV": {"r²SCAN+rVV10": 1.38, "HSE06-D3(BJ)": 3.46}, "dipole_e_Å": -0.05}, {"state": "the saddle", "is": "a saddle", "energy_eV": 0.95, "lengths_Å": {"H132–C128": 1.5, "C6–C128": 1.92}, "angles_deg": {"C6–C128–H132": 180}, "imaginary_wavenumber_per_cm": 1248, "stiff_vibrations_per_cm": [1371, 1372, 3108, 3283, 3284], "bonded_neighbours_Å": {"C6": "C18 1.52, C23 1.52, C22 1.52, C128 1.92", "C128": "H130 1.08, H131 1.08, H129 1.08, C6 1.92", "H132": "none"}, "bader_charges_e": {"C6": -0.03, "C128": -0.08, "H132": -0.1}, "moments_muB": {"cell": 1.0, "H132": 0.45, "C6": 0.27}, "gap_eV": {"r²SCAN+rVV10": 2.19, "HSE06-D3(BJ)": 2.63}, "dipole_e_Å": -0.31}, {"state": "the path's end", "is": "a minimum", "energy_eV": -1.39, "lengths_Å": {"H132–C128": 1.09, "C6–C128": 3.6}, "bonded_neighbours_Å": {"C6": "C23 1.50, C18 1.50, C22 1.50", "C128": "H131 1.09, H129 1.09, H130 1.09, H132 1.09", "H132": "C128 1.09"}, "bader_charges_e": {"C6": -0.08, "C128": 0.01, "H132": -0.01}, "moments_muB": {"cell": 1.0, "C6": 0.58}, "gap_eV": {"r²SCAN+rVV10": 2.34, "HSE06-D3(BJ)": 3.07}, "dipole_e_Å": -0.13}, {"state": "the surface after the step", "is": "a minimum", "bonded_neighbours_Å": {"C6": "C23 1.50, C18 1.50, C22 1.50"}, "bader_charges_e": {"C6": -0.09}, "moments_muB": {"cell": 1.0, "C6": 0.59}, "gap_eV": {"r²SCAN+rVV10": 2.29, "HSE06-D3(BJ)": 3.02}, "band_edges_from_the_vacuum_eV": {"r²SCAN+rVV10": {"highest_filled": -4.1, "lowest_empty": -1.81}, "HSE06-D3(BJ)": {"highest_filled": -4.49, "lowest_empty": -1.48}}, "dipole_e_Å": -0.12}, {"state": "the leaving gas", "is": "a molecule of CH₄", "lengths_Å": {"H132–C128": 1.09}, "bonded_neighbours_Å": {"C128": "H132 1.09, H131 1.09, H130 1.09, H129 1.09", "H132": "C128 1.09"}, "bader_charges_e": {"C128": 0.02, "H132": -0.01}, "homo_lumo_gap_eV": {"r²SCAN+rVV10": 9.74, "HSE06-D3(BJ)": 10.18}}]}, "structures": {"about": "Positions in Å of the reacting groups and the atoms that hold them, with the vacuum along +z. The slab is periodic in its plane, so two bonded atoms may be printed a cell apart. The minima and saddles are r²SCAN+rVV10's.", "the path's start": "C6 2.52 2.90 11.75; C18 2.52 1.45 11.21; C22 1.26 3.63 11.21; C23 3.77 3.63 11.21; C128 2.52 2.90 13.30; H129 2.55 3.91 13.71; H130 1.63 2.43 13.71; H131 3.37 2.37 13.71; H132 2.64 2.72 16.28", "the saddle": "C6 2.52 2.90 11.69; C18 2.52 1.45 11.22; C22 1.26 3.63 11.22; C23 3.77 3.63 11.22; C128 2.52 2.90 13.60; H129 2.52 3.98 13.72; H130 1.59 2.37 13.72; H131 3.44 2.37 13.72; H132 2.52 2.90 15.11", "the path's end": "C6 2.52 2.90 11.58; C18 2.52 1.46 11.21; C22 1.26 3.63 11.21; C23 3.77 3.63 11.21; C128 2.51 2.89 15.18; H129 2.52 3.91 14.80; H130 1.61 2.38 14.82; H131 3.39 2.36 14.81; H132 2.51 2.90 16.27"}, "run_times": ["relaxations with the learned potential PET-MAD and D3(BJ) (131 atoms): 36 s on 8 vCPUs (AMD EPYC).", "search for the step's paths with the learned potential PET-MAD and D3(BJ) (132 atoms): 985 s on 16 vCPUs (AMD EPYC).", "r²SCAN+rVV10 relaxation in our DFT code, with the learned potential PET-MAD choosing the steps, 3 runs (127 to 132 atoms): 47 to 514 s each on 16 vCPUs (AMD EPYC, Intel Xeon, Intel Xeon 6975P-C).", "r²SCAN+rVV10 single point in our DFT code, with a search for lower electronic states, 6 runs (127 to 132 atoms): 49 to 234 s each on 16 vCPUs (AMD EPYC, AMD EPYC 9755, Intel Xeon 6975P-C).", "r²SCAN+rVV10 relaxation of a molecule in our DFT code, with the learned potential PET-MAD choosing the steps, 2 runs (1 to 5 atoms): 26 to 35 s each on 8 vCPUs (AMD EPYC, Intel Xeon).", "r²SCAN+rVV10 single point of a molecule in our DFT code, with a search for lower electronic states, 2 runs (1 to 5 atoms): 20 to 34 s each on 8 vCPUs (AMD EPYC).", "r²SCAN+rVV10 search for saddles and their ends in our DFT code, with the learned potential PET-MAD choosing the steps (132 atoms): 1,426 s on 16 vCPUs (Intel Xeon).", "rev-vdW-DF2 single point of a molecule in our DFT code, with a search for lower electronic states, 2 runs (1 to 5 atoms): 10 to 19 s each on 8 vCPUs (AMD EPYC, Intel Xeon).", "RPBE single point of a molecule in our DFT code, with a search for lower electronic states, 2 runs (1 to 5 atoms): 7 to 10 s each on 8 vCPUs (AMD EPYC, Intel Xeon).", "HSE06-D3(BJ) single point of a molecule in our DFT code, with a search for lower electronic states, 2 runs (1 to 5 atoms): 8 to 20 s each on 8 vCPUs (AMD EPYC, Intel Xeon).", "ωB97M-V single point of a molecule in our DFT code, with a search for lower electronic states, 2 runs (1 to 5 atoms): 18 to 59 s each on 8 vCPUs (AMD EPYC, AMD EPYC 9755).", "rev-vdW-DF2 single point in our DFT code, with a search for lower electronic states (131 atoms): 56 s on 16 vCPUs (Intel Xeon).", "RPBE single point in our DFT code, with a search for lower electronic states (131 atoms): 63 s on 16 vCPUs (AMD EPYC 9755).", "HSE06-D3(BJ) single point in our DFT code, with a search for lower electronic states (131 atoms): 315 s on 16 vCPUs (Intel Xeon).", "ωB97M-V single point in our DFT code, with a search for lower electronic states (131 atoms): 30 s on one H100.", "rev-vdW-DF2 single points on 4 structures in our DFT code, with a search for lower electronic states (132 atoms): 354 s on 16 vCPUs (AMD EPYC 9755).", "RPBE single points on 4 structures in our DFT code, with a search for lower electronic states (132 atoms): 247 s on 16 vCPUs (Intel Xeon 6975P-C).", "HSE06-D3(BJ) single points on 4 structures in our DFT code, with a search for lower electronic states (132 atoms): 56 s on one H100.", "ωB97M-V single points on 4 structures in our DFT code, with a search for lower electronic states (132 atoms): 108 s on one H100.", "r²SCAN+rVV10 force constants by finite differences in our DFT code, 5 runs (127 to 132 atoms): 289 to 1,881 s each on 16 vCPUs (AMD EPYC, AMD EPYC 9755, Intel Xeon).", "r²SCAN+rVV10 force constants by finite differences in our DFT code, 2 runs (1 to 5 atoms): 24 to 96 s each on 8 vCPUs (AMD EPYC, Intel Xeon).", "single points of a molecule or a capped cluster in HSE06-D3(BJ), ωB97M-V, r²SCAN+rVV10, in a triple-zeta basis, in our DFT code, 7 runs (1 to 18 atoms): 3 to 33 s each on 8 vCPUs (AMD EPYC, Intel Xeon).", "CCSD(T) of a molecule or a capped cluster in a triple-zeta basis, with MP2 in a quadruple-zeta one, in our DFT code, 7 runs (1 to 18 atoms): 2 to 313 s each on 8 vCPUs (AMD EPYC, Intel Xeon)."]}